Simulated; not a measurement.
{"material": "amorphous Ta₀.₈Zr₀.₂O₂.₄ on 4H-SiC", "family": "amorphous insulators on GaN and silicon carbide", "design": {"channel": "4H-SiC", "host": "Ta", "guest": "Zr", "share": 0.2, "nitrogen": 0}, "what": "one periodic stack of amorphous Ta₀.₈Zr₀.₂O₂.₄ and 4H-SiC(0001), with two interfaces", "formula": "Ta20Zr5C120H24O72Si120", "method": "Quenched from the melt with the learned potential PET-MAD, and partly relaxed in r²SCAN with the channel's inner planes held. The barriers use this stack's line-up, HSE06 edges for the channel, and dielectric-dependent PBE0 edges for the vibrating glass. The channel is two mirrored halves, whose backs are capped with hydrogen and face each other across a gap.", "check_against_measurements": {"summary": "Barriers for holes were compared with 18 photoemission values from three groups, mostly of simple oxides on GaN. A change of insulator within one group's values was 0.63 eV off, against 1.03 eV for predicting no change, but among the metal oxides alone it was hardly better than predicting no change. Barriers for electrons failed the same check (1.6 eV off, no better than no change), and oxynitrides, the interface's own dipole and the other properties are unchecked.", "properties": {"barrier for holes": {"bar": "missed, with an error in a change of 0.63 eV, where 0.5 was allowed and predicting no change gives 1.03", "least_change_taken_as_resolved": "0.65 eV"}}, "failed": {"barrier for electrons": "an error in a change of 1.63 eV, against a bar of 0.50 and 1.60 for predicting no change"}}, "known_limit": "Against 12 measured cases on GaN and SiC, ten of this method's conduction edges were within about 0.8 eV, as often high as low. MgO's was about 3 eV too low, and that of an oxide of Al and Ti 1.5 eV too high. So a change in the barrier for electrons between insulators was no better than predicting none.", "caveats": ["By our own rule, a cell is partly crystallised if its cations' strongest Bragg peak is over half a perfect crystal's. Glassy ones have 0.15 to 0.4 of it, and some lie between.", "The hybrid's gaps of these glasses can miss those of real films by about 2 eV either way. Silica's is 9.9 eV against a measured 8.9 (Afanas'ev and Stesmans, 2000), and MgO's barriers on GaN are 2.3 eV for holes and 0.1 for electrons, against a measured 1.2 and 2.8 (Supardan and colleagues, 2019)."], "quench_ps": 13.8, "partly_crystallised": false, "strongest_bragg_peak_of_the_cations": 0.28, "barriers_ev": {"electrons": 0.308, "holes": 2.118}, "r2scan_gap_at_one_k_point_ev": 2.621, "largest_force_left_ev_angstrom": 0.148, "structure_from_learned_potential": {"lattice_angstrom": [[9.228, 5.328, 0.0], [-9.228, 5.328, 0.0], [0.0, 0.0, 44.017]], "sites_fractional": [["Si", 0.9944, 0.4962, 0.624], ["Si", 0.1625, 0.8366, 0.6221], ["Si", 0.0009, 0.0075, 0.6212], ["Si", 0.1729, 0.3401, 0.6248], ["Si", 0.3324, 0.6757, 0.6243], ["Si", 0.3365, 0.1713, 0.6216], ["Si", 0.4993, 0.5034, 0.6227], ["Si", 0.6722, 0.8404, 0.6231], ["Si", 0.4977, 0.003, 0.6233], ["Si", 0.6658, 0.3348, 0.6219], ["Si", 0.8354, 0.6705, 0.6211], ["Si", 0.8306, 0.166, 0.6211], ["C", 0.1618, 0.6668, 0.6096], ["C", 0.3317, 0.001, 0.6081], ["C", 0.1703, 0.1734, 0.6087], ["C", 0.3338, 0.5076, 0.6093], ["C", 0.5018, 0.8376, 0.6096], ["C", 0.5017, 0.3381, 0.6076], ["C", 0.6672, 0.6702, 0.6091], ["C", 0.8336, 0.0033, 0.6068], ["C", 0.6644, 0.1674, 0.6079], ["C", 0.8329, 0.5011, 0.6083], ["C", 0.9998, 0.8387, 0.6074], ["C", 0.0018, 0.3341, 0.6096], ["Si", 0.1655, 0.6661, 0.566], ["Si", 0.333, 1.0, 0.5654], ["Si", 0.1674, 0.1684, 0.5656], ["Si", 0.333, 0.5015, 0.5661], ["Si", 0.5003, 0.834, 0.566], ["Si", 0.5004, 0.3343, 0.5652], ["Si", 0.6664, 0.6673, 0.5657], ["Si", 0.833, 0.0003, 0.5648], ["Si", 0.6657, 0.1662, 0.5652], ["Si", 0.8334, 0.4999, 0.5654], ["Si", 0.0002, 0.8344, 0.565], ["Si", 0.001, 0.3337, 0.566], ["C", 0.1667, 0.5, 0.5512], ["C", 0.3333, 0.8333, 0.5512], ["C", 0.1667, 1.0, 0.5512], ["C", 0.3333, 0.3333, 0.5512], ["C", 0.5, 0.6667, 0.5512], ["C", 0.5, 0.1667, 0.5512], ["C", 0.6667, 0.5, 0.5512], ["C", 0.8333, 0.8333, 0.5512], ["C", 0.6667, 1.0, 0.5512], ["C", 0.8333, 0.3333, 0.5512], ["C", 0.0, 0.6667, 0.5512], ["C", 0.0, 0.1667, 0.5512], ["Si", 0.1667, 0.5, 0.5082], ["Si", 0.3333, 0.8333, 0.5082], ["Si", 0.1667, 1.0, 0.5082], ["Si", 0.3333, 0.3333, 0.5082], ["Si", 0.5, 0.6667, 0.5082], ["Si", 0.5, 0.1667, 0.5082], ["Si", 0.6667, 0.5, 0.5082], ["Si", 0.8333, 0.8333, 0.5082], ["Si", 0.6667, 1.0, 0.5082], ["Si", 0.8333, 0.3333, 0.5082], ["Si", 0.0, 0.6667, 0.5082], ["Si", 0.0, 0.1667, 0.5082], ["C", 0.1667, 0.6667, 0.4938], ["C", 0.3333, 0.0, 0.4938], ["C", 0.1667, 0.1667, 0.4938], ["C", 0.3333, 0.5, 0.4938], ["C", 0.5, 0.8333, 0.4938], ["C", 0.5, 0.3333, 0.4938], ["C", 0.6667, 0.6667, 0.4938], ["C", 0.8333, 0.0, 0.4938], ["C", 0.6667, 0.1667, 0.4938], ["C", 0.8333, 0.5, 0.4938], ["C", 0.0, 0.8333, 0.4938], ["C", 0.0, 0.3333, 0.4938], ["Si", 0.1667, 0.6667, 0.451], ["Si", 0.3333, 0.0, 0.451], ["Si", 0.1667, 0.1667, 0.451], ["Si", 0.3333, 0.5, 0.451], ["Si", 0.5, 0.8333, 0.451], ["Si", 0.5, 0.3333, 0.451], ["Si", 0.6667, 0.6667, 0.451], ["Si", 0.8333, 0.0, 0.451], ["Si", 0.6667, 0.1667, 0.451], ["Si", 0.8333, 0.5, 0.451], ["Si", 0.0, 0.8333, 0.451], ["Si", 0.0, 0.3333, 0.451], ["C", 1.0, 0.5, 0.4368], ["C", 0.1667, 0.8333, 0.4368], ["C", 0.0, 0.0, 0.4368], ["C", 0.1667, 0.3333, 0.4368], ["C", 0.3333, 0.6667, 0.4368], ["C", 0.3333, 0.1667, 0.4368], ["C", 0.5, 0.5, 0.4368], ["C", 0.6667, 0.8333, 0.4368], ["C", 0.5, 1.0, 0.4368], ["C", 0.6667, 0.3333, 0.4368], ["C", 0.8333, 0.6667, 0.4368], ["C", 0.8333, 0.1667, 0.4368], ["Si", 1.0, 0.5, 0.3938], ["Si", 0.1667, 0.8333, 0.3938], ["Si", 0.0, 0.0, 0.3938], ["Si", 0.1667, 0.3333, 0.3938], ["Si", 0.3333, 0.6667, 0.3938], ["Si", 0.3333, 0.1667, 0.3938], ["Si", 0.5, 0.5, 0.3938], ["Si", 0.6667, 0.8333, 0.3938], ["Si", 0.5, 1.0, 0.3938], ["Si", 0.6667, 0.3333, 0.3938], ["Si", 0.8333, 0.6667, 0.3938], ["Si", 0.8333, 0.1667, 0.3938], ["C", 0.1667, 0.6667, 0.3794], ["C", 0.3333, 0.0, 0.3794], ["C", 0.1667, 0.1667, 0.3794], ["C", 0.3333, 0.5, 0.3794], ["C", 0.5, 0.8333, 0.3794], ["C", 0.5, 0.3333, 0.3794], ["C", 0.6667, 0.6667, 0.3794], ["C", 0.8333, 0.0, 0.3794], ["C", 0.6667, 0.1667, 0.3794], ["C", 0.8333, 0.5, 0.3794], ["C", 0.0, 0.8333, 0.3794], ["C", 0.0, 0.3333, 0.3794], ["H", 0.1667, 0.6667, 0.3551], ["H", 0.3333, 0.0, 0.3551], ["H", 0.1667, 0.1667, 0.3551], ["H", 0.3333, 0.5, 0.3551], ["H", 0.5, 0.8333, 0.3551], ["H", 0.5, 0.3333, 0.3551], ["H", 0.6667, 0.6667, 0.3551], ["H", 0.8333, 0.0, 0.3551], ["H", 0.6667, 0.1667, 0.3551], ["H", 0.8333, 0.5, 0.3551], ["H", 0.0, 0.8333, 0.3551], ["H", 0.0, 0.3333, 0.3551], ["Si", 0.9967, 0.4972, 0.9997], ["Si", 0.167, 0.8383, 0.0003], ["Si", 0.9996, 0.9994, 0.0009], ["Si", 0.162, 0.3333, 0.998], ["Si", 0.3365, 0.6685, 0.9992], ["Si", 0.3344, 0.1695, 0.0011], ["Si", 0.4988, 0.4976, 0.9985], ["Si", 0.6646, 0.8348, 0.9998], ["Si", 0.4991, 0.0003, 0.9997], ["Si", 0.6652, 0.3337, 0.9996], ["Si", 0.8358, 0.6676, 0.0008], ["Si", 0.8346, 0.1663, 0.9996], ["C", 0.1665, 0.6673, 0.0124], ["C", 0.3347, 0.0023, 0.0147], ["C", 0.1661, 0.1687, 0.0137], ["C", 0.3318, 0.4992, 0.0127], ["C", 0.4998, 0.8345, 0.0146], ["C", 0.5, 0.3346, 0.0149], ["C", 0.6661, 0.6674, 0.0128], ["C", 0.8317, 0.9991, 0.0144], ["C", 0.667, 0.1666, 0.0133], ["C", 0.8328, 0.5, 0.0143], ["C", 0.9999, 0.8337, 0.0152], ["C", 0.9986, 0.333, 0.0145], ["Si", 0.1667, 0.6666, 0.0565], ["Si", 0.3339, 0.0005, 0.0573], ["Si", 0.1666, 0.1676, 0.0569], ["Si", 0.3328, 0.4995, 0.0564], ["Si", 0.5001, 0.8336, 0.0572], ["Si", 0.5, 0.3337, 0.0573], ["Si", 0.6663, 0.6667, 0.0567], ["Si", 0.8327, 0.9998, 0.0572], ["Si", 0.6667, 0.1666, 0.0567], ["Si", 0.8332, 0.4998, 0.0572], ["Si", 0.0, 0.8334, 0.0576], ["Si", 0.9998, 0.3332, 0.0571], ["C", 0.1667, 0.5, 0.0714], ["C", 0.3333, 0.8333, 0.0714], ["C", 0.1667, 1.0, 0.0714], ["C", 0.3333, 0.3333, 0.0714], ["C", 0.5, 0.6667, 0.0714], ["C", 0.5, 0.1667, 0.0714], ["C", 0.6667, 0.5, 0.0714], ["C", 0.8333, 0.8333, 0.0714], ["C", 0.6667, 1.0, 0.0714], ["C", 0.8333, 0.3333, 0.0714], ["C", 0.0, 0.6667, 0.0714], ["C", 0.0, 0.1667, 0.0714], ["Si", 0.1667, 0.5, 0.1144], ["Si", 0.3333, 0.8333, 0.1144], ["Si", 0.1667, 1.0, 0.1144], ["Si", 0.3333, 0.3333, 0.1144], ["Si", 0.5, 0.6667, 0.1144], ["Si", 0.5, 0.1667, 0.1144], ["Si", 0.6667, 0.5, 0.1144], ["Si", 0.8333, 0.8333, 0.1144], ["Si", 0.6667, 1.0, 0.1144], ["Si", 0.8333, 0.3333, 0.1144], ["Si", 0.0, 0.6667, 0.1144], ["Si", 0.0, 0.1667, 0.1144], ["C", 0.1667, 0.6667, 0.1287], ["C", 0.3333, 0.0, 0.1287], ["C", 0.1667, 0.1667, 0.1287], ["C", 0.3333, 0.5, 0.1287], ["C", 0.5, 0.8333, 0.1287], ["C", 0.5, 0.3333, 0.1287], ["C", 0.6667, 0.6667, 0.1287], ["C", 0.8333, 0.0, 0.1287], ["C", 0.6667, 0.1667, 0.1287], ["C", 0.8333, 0.5, 0.1287], ["C", 0.0, 0.8333, 0.1287], ["C", 0.0, 0.3333, 0.1287], ["Si", 0.1667, 0.6667, 0.1716], ["Si", 0.3333, 0.0, 0.1716], ["Si", 0.1667, 0.1667, 0.1716], ["Si", 0.3333, 0.5, 0.1716], ["Si", 0.5, 0.8333, 0.1716], ["Si", 0.5, 0.3333, 0.1716], ["Si", 0.6667, 0.6667, 0.1716], ["Si", 0.8333, 0.0, 0.1716], ["Si", 0.6667, 0.1667, 0.1716], ["Si", 0.8333, 0.5, 0.1716], ["Si", 0.0, 0.8333, 0.1716], ["Si", 0.0, 0.3333, 0.1716], ["C", 1.0, 0.5, 0.1858], ["C", 0.1667, 0.8333, 0.1858], ["C", 0.0, 0.0, 0.1858], ["C", 0.1667, 0.3333, 0.1858], ["C", 0.3333, 0.6667, 0.1858], ["C", 0.3333, 0.1667, 0.1858], ["C", 0.5, 0.5, 0.1858], ["C", 0.6667, 0.8333, 0.1858], ["C", 0.5, 1.0, 0.1858], ["C", 0.6667, 0.3333, 0.1858], ["C", 0.8333, 0.6667, 0.1858], ["C", 0.8333, 0.1667, 0.1858], ["Si", 1.0, 0.5, 0.2288], ["Si", 0.1667, 0.8333, 0.2288], ["Si", 0.0, 0.0, 0.2288], ["Si", 0.1667, 0.3333, 0.2288], ["Si", 0.3333, 0.6667, 0.2288], ["Si", 0.3333, 0.1667, 0.2288], ["Si", 0.5, 0.5, 0.2288], ["Si", 0.6667, 0.8333, 0.2288], ["Si", 0.5, 1.0, 0.2288], ["Si", 0.6667, 0.3333, 0.2288], ["Si", 0.8333, 0.6667, 0.2288], ["Si", 0.8333, 0.1667, 0.2288], ["C", 0.1667, 0.6667, 0.2431], ["C", 0.3333, 0.0, 0.2431], ["C", 0.1667, 0.1667, 0.2431], ["C", 0.3333, 0.5, 0.2431], ["C", 0.5, 0.8333, 0.2431], ["C", 0.5, 0.3333, 0.2431], ["C", 0.6667, 0.6667, 0.2431], ["C", 0.8333, 0.0, 0.2431], ["C", 0.6667, 0.1667, 0.2431], ["C", 0.8333, 0.5, 0.2431], ["C", 0.0, 0.8333, 0.2431], ["C", 0.0, 0.3333, 0.2431], ["H", 0.1667, 0.6667, 0.2674], ["H", 0.3333, 0.0, 0.2674], ["H", 0.1667, 0.1667, 0.2674], ["H", 0.3333, 0.5, 0.2674], ["H", 0.5, 0.8333, 0.2674], ["H", 0.5, 0.3333, 0.2674], ["H", 0.6667, 0.6667, 0.2674], ["H", 0.8333, 0.0, 0.2674], ["H", 0.6667, 0.1667, 0.2674], ["H", 0.8333, 0.5, 0.2674], ["H", 0.0, 0.8333, 0.2674], ["H", 0.0, 0.3333, 0.2674], ["O", 0.9517, 0.1603, 0.907], ["O", 0.4499, 0.1635, 0.9128], ["O", 0.362, 0.0283, 0.7078], ["Zr", 0.7759, 0.0618, 0.7992], ["O", 0.1427, 0.7453, 0.7108], ["O", 0.4337, 0.8216, 0.827], ["O", 0.5955, 0.1248, 0.867], ["Ta", 0.8492, 0.992, 0.6888], ["O", 0.3576, 0.1833, 0.6582], ["O", 0.139, 0.3337, 0.9611], ["O", 0.3266, 0.8594, 0.9196], ["O", 0.4884, 0.9881, 0.9621], ["O", 0.9415, 0.8873, 0.7071], ["Ta", 0.4541, 0.0065, 0.8375], ["O", 0.943, 0.3171, 0.8579], ["O", 0.6122, 0.8697, 0.7796], ["O", 0.6888, 0.5611, 0.7968], ["O", 0.4872, 0.4953, 0.6594], ["O", 0.1644, 0.5992, 0.8494], ["O", 0.7787, 0.0492, 0.8445], ["O", 0.8403, 0.2851, 0.8033], ["O", 0.8485, 0.1637, 0.9622], ["O", 0.8206, 0.1576, 0.6586], ["O", 0.6943, 0.3787, 0.7616], ["Ta", 0.2195, 0.6825, 0.8886], ["O", 0.4255, 0.826, 0.7235], ["O", 0.9912, 0.9932, 0.9641], ["O", 0.6668, 0.9775, 0.9102], ["O", 0.9683, 0.4676, 0.6614], ["O", 0.6583, 0.8478, 0.9614], ["O", 0.6581, 0.3364, 0.9631], ["O", 0.3784, 0.5148, 0.8342], ["Ta", 0.5448, 0.7555, 0.7408], ["O", 0.4803, 0.0059, 0.6608], ["O", 0.9367, 0.1648, 0.7666], ["O", 0.43, 0.6, 0.7098], ["O", 0.5274, 0.3336, 0.8362], ["Ta", 0.4882, 0.6922, 0.812], ["O", 0.675, 0.2228, 0.7084], ["Zr", 0.5361, 0.3637, 0.9318], ["O", 0.9943, 0.0207, 0.6576], ["O", 0.2803, 0.8764, 0.8659], ["O", 0.8523, 0.5841, 0.7145], ["O", 0.1698, 0.8644, 0.964], ["Ta", 0.0594, 0.3436, 0.7514], ["O", 0.9704, 0.4187, 0.7257], ["O", 0.4364, 0.4105, 0.8946], ["O", 0.8781, 0.5192, 0.8254], ["Ta", 0.2932, 0.0143, 0.9338], ["O", 0.1538, 0.8373, 0.6597], ["O", 0.6653, 0.7403, 0.8295], ["O", 0.4999, 0.4861, 0.9618], ["O", 0.9294, 0.7279, 0.7746], ["Ta", 0.3245, 0.843, 0.691], ["O", 0.9316, 0.1848, 0.706], ["O", 0.8244, 0.3045, 0.9105], ["O", 0.8476, 0.8218, 0.9093], ["O", 0.1971, 0.3561, 0.6623], ["Ta", 0.3514, 0.4205, 0.6936], ["O", 0.7062, 0.9113, 0.7195], ["O", 0.1111, 0.4542, 0.7881], ["O", 0.0455, 0.689, 0.9022], ["O", 0.5811, 0.1062, 0.8046], ["O", 0.9791, 0.8229, 0.8439], ["Ta", 0.4968, 0.199, 0.689], ["Ta", 0.7661, 0.5787, 0.7542], ["Zr", 0.6845, 0.3513, 0.8062], ["O", 0.3641, 0.6877, 0.9622], ["Ta", 0.8816, 0.6761, 0.9216], ["Ta", 0.3887, 0.3637, 0.8552], ["Zr", 0.8514, 0.9862, 0.9342], ["Ta", 0.9959, 0.3472, 0.9339], ["O", 0.6651, 0.3206, 0.659], ["O", 0.2098, 0.3492, 0.7284], ["O", 0.1321, 0.4949, 0.9084], ["O", 0.459, 0.3331, 0.7091], ["O", 0.3284, 0.7074, 0.6611], ["O", 0.8815, 0.939, 0.7984], ["O", 0.8522, 0.6714, 0.9635], ["O", 0.3393, 0.1718, 0.9635], ["O", 0.6579, 0.6576, 0.7404], ["Ta", 0.4871, 0.8354, 0.9338], ["Ta", 0.8464, 0.7636, 0.8117], ["O", 0.4217, 0.6159, 0.7732], ["O", 0.3147, 0.0516, 0.8257], ["Ta", 0.98, 0.7473, 0.692], ["O", 0.9848, 0.4788, 0.9623], ["O", 0.723, 0.5119, 0.9091], ["Zr", 0.1623, 0.982, 0.8601], ["O", 0.1539, 0.9957, 0.9064], ["O", 0.2103, 0.1944, 0.8554], ["Ta", 0.7811, 0.1519, 0.881], ["O", 0.6998, 0.8643, 0.6599], ["Ta", 0.0045, 0.4471, 0.8263], ["O", 0.4111, 0.7108, 0.8986], ["O", 0.8556, 0.68, 0.6579], ["Ta", 0.8584, 0.3104, 0.6908]]}, "structure_after_r2scan": {"lattice_angstrom": [[9.228, 5.328, 0.0], [-9.228, 5.328, 0.0], [0.0, 0.0, 44.017]], "sites_fractional": [["Si", 0.9949, 0.4946, 0.6239], ["Si", 0.1631, 0.8348, 0.6223], ["Si", 0.0012, 0.0049, 0.6214], ["Si", 0.1726, 0.3375, 0.6246], ["Si", 0.3331, 0.6734, 0.6241], ["Si", 0.3363, 0.1698, 0.622], ["Si", 0.5001, 0.5015, 0.6226], ["Si", 0.6721, 0.8385, 0.623], ["Si", 0.4982, 0.0012, 0.6231], ["Si", 0.6658, 0.3333, 0.6217], ["Si", 0.8356, 0.6683, 0.6212], ["Si", 0.8317, 0.1647, 0.6213], ["C", 0.1626, 0.6654, 0.6097], ["C", 0.332, 0.0, 0.6084], ["C", 0.17, 0.1709, 0.6088], ["C", 0.3342, 0.5058, 0.6094], ["C", 0.5022, 0.8361, 0.6095], ["C", 0.5013, 0.3359, 0.6077], ["C", 0.6676, 0.6687, 0.6091], ["C", 0.8342, 0.0019, 0.607], ["C", 0.6654, 0.1661, 0.6081], ["C", 0.8331, 0.4996, 0.6083], ["C", 0.0002, 0.8368, 0.6076], ["C", 0.0021, 0.3328, 0.6095], ["Si", 0.1655, 0.6658, 0.566], ["Si", 0.333, 0.9998, 0.5655], ["Si", 0.1674, 0.1678, 0.5656], ["Si", 0.3331, 0.5011, 0.566], ["Si", 0.5005, 0.8338, 0.566], ["Si", 0.5003, 0.3338, 0.5652], ["Si", 0.6665, 0.667, 0.5657], ["Si", 0.8332, 0.0001, 0.5649], ["Si", 0.6659, 0.1659, 0.5653], ["Si", 0.8334, 0.4997, 0.5654], ["Si", 0.0003, 0.8341, 0.5651], ["Si", 0.0009, 0.3333, 0.5659], ["C", 0.1667, 0.5, 0.5512], ["C", 0.3333, 0.8333, 0.5512], ["C", 0.1667, 1.0, 0.5512], ["C", 0.3333, 0.3333, 0.5512], ["C", 0.5, 0.6667, 0.5512], ["C", 0.5, 0.1667, 0.5512], ["C", 0.6667, 0.5, 0.5512], ["C", 0.8333, 0.8333, 0.5512], ["C", 0.6667, 1.0, 0.5512], ["C", 0.8333, 0.3333, 0.5512], ["C", 0.0, 0.6667, 0.5512], ["C", 0.0, 0.1667, 0.5512], ["Si", 0.1667, 0.5, 0.5082], ["Si", 0.3333, 0.8333, 0.5082], ["Si", 0.1667, 1.0, 0.5082], ["Si", 0.3333, 0.3333, 0.5082], ["Si", 0.5, 0.6667, 0.5082], ["Si", 0.5, 0.1667, 0.5082], ["Si", 0.6667, 0.5, 0.5082], ["Si", 0.8333, 0.8333, 0.5082], ["Si", 0.6667, 1.0, 0.5082], ["Si", 0.8333, 0.3333, 0.5082], ["Si", 0.0, 0.6667, 0.5082], ["Si", 0.0, 0.1667, 0.5082], ["C", 0.1667, 0.6667, 0.4938], ["C", 0.3333, 0.0, 0.4938], ["C", 0.1667, 0.1667, 0.4938], ["C", 0.3333, 0.5, 0.4938], ["C", 0.5, 0.8333, 0.4938], ["C", 0.5, 0.3333, 0.4938], ["C", 0.6667, 0.6667, 0.4938], ["C", 0.8333, 0.0, 0.4938], ["C", 0.6667, 0.1667, 0.4938], ["C", 0.8333, 0.5, 0.4938], ["C", 0.0, 0.8333, 0.4938], ["C", 0.0, 0.3333, 0.4938], ["Si", 0.1667, 0.6667, 0.451], ["Si", 0.3333, 0.0, 0.451], ["Si", 0.1667, 0.1667, 0.451], ["Si", 0.3333, 0.5, 0.451], ["Si", 0.5, 0.8333, 0.451], ["Si", 0.5, 0.3333, 0.451], ["Si", 0.6667, 0.6667, 0.451], ["Si", 0.8333, 0.0, 0.451], ["Si", 0.6667, 0.1667, 0.451], ["Si", 0.8333, 0.5, 0.451], ["Si", 0.0, 0.8333, 0.451], ["Si", 0.0, 0.3333, 0.451], ["C", 1.0, 0.5, 0.4368], ["C", 0.1667, 0.8333, 0.4368], ["C", 0.0, 0.0, 0.4368], ["C", 0.1667, 0.3333, 0.4368], ["C", 0.3333, 0.6667, 0.4368], ["C", 0.3333, 0.1667, 0.4368], ["C", 0.5, 0.5, 0.4368], ["C", 0.6667, 0.8333, 0.4368], ["C", 0.5, 1.0, 0.4368], ["C", 0.6667, 0.3333, 0.4368], ["C", 0.8333, 0.6667, 0.4368], ["C", 0.8333, 0.1667, 0.4368], ["Si", 1.0, 0.5, 0.3938], ["Si", 0.1667, 0.8333, 0.3938], ["Si", 0.0, 0.0, 0.3938], ["Si", 0.1667, 0.3333, 0.3938], ["Si", 0.3333, 0.6667, 0.3938], ["Si", 0.3333, 0.1667, 0.3938], ["Si", 0.5, 0.5, 0.3938], ["Si", 0.6667, 0.8333, 0.3938], ["Si", 0.5, 1.0, 0.3938], ["Si", 0.6667, 0.3333, 0.3938], ["Si", 0.8333, 0.6667, 0.3938], ["Si", 0.8333, 0.1667, 0.3938], ["C", 0.1667, 0.6667, 0.3794], ["C", 0.3333, 0.0, 0.3794], ["C", 0.1667, 0.1667, 0.3794], ["C", 0.3333, 0.5, 0.3794], ["C", 0.5, 0.8333, 0.3794], ["C", 0.5, 0.3333, 0.3794], ["C", 0.6667, 0.6667, 0.3794], ["C", 0.8333, 0.0, 0.3794], ["C", 0.6667, 0.1667, 0.3794], ["C", 0.8333, 0.5, 0.3794], ["C", 0.0, 0.8333, 0.3794], ["C", 0.0, 0.3333, 0.3794], ["H", 0.1667, 0.6667, 0.3551], ["H", 0.3333, 0.0, 0.3551], ["H", 0.1667, 0.1667, 0.3551], ["H", 0.3333, 0.5, 0.3551], ["H", 0.5, 0.8333, 0.3551], ["H", 0.5, 0.3333, 0.3551], ["H", 0.6667, 0.6667, 0.3551], ["H", 0.8333, 0.0, 0.3551], ["H", 0.6667, 0.1667, 0.3551], ["H", 0.8333, 0.5, 0.3551], ["H", 0.0, 0.8333, 0.3551], ["H", 0.0, 0.3333, 0.3551], ["Si", 0.9958, 0.4943, 0.9996], ["Si", 0.1662, 0.8353, 0.0003], ["Si", 0.9996, 0.9972, 0.0013], ["Si", 0.1616, 0.3305, 0.9984], ["Si", 0.3359, 0.6653, 0.9996], ["Si", 0.3335, 0.1664, 0.0008], ["Si", 0.4984, 0.4947, 0.9986], ["Si", 0.6644, 0.8318, 0.0004], ["Si", 0.4979, 0.9969, 0.9997], ["Si", 0.665, 0.3313, 0.9999], ["Si", 0.8357, 0.6652, 0.001], ["Si", 0.8338, 0.1633, 0.9997], ["C", 0.1659, 0.6646, 0.0122], ["C", 0.334, 0.9997, 0.0146], ["C", 0.1661, 0.1665, 0.0137], ["C", 0.3317, 0.4967, 0.0129], ["C", 0.4994, 0.8322, 0.0146], ["C", 0.4994, 0.3317, 0.0148], ["C", 0.6659, 0.6647, 0.0129], ["C", 0.8316, 0.9969, 0.0145], ["C", 0.6662, 0.1637, 0.0132], ["C", 0.8326, 0.4977, 0.0144], ["C", 0.9997, 0.8316, 0.0153], ["C", 0.9979, 0.3308, 0.0145], ["Si", 0.1664, 0.666, 0.0565], ["Si", 0.3338, 0.0001, 0.0573], ["Si", 0.1667, 0.1672, 0.0569], ["Si", 0.3328, 0.4989, 0.0564], ["Si", 0.5, 0.8333, 0.0573], ["Si", 0.4998, 0.3331, 0.0572], ["Si", 0.6663, 0.6662, 0.0567], ["Si", 0.8327, 0.9994, 0.0573], ["Si", 0.6665, 0.166, 0.0567], ["Si", 0.8332, 0.4993, 0.0572], ["Si", 0.0, 0.833, 0.0576], ["Si", 0.9996, 0.3328, 0.0571], ["C", 0.1667, 0.5, 0.0714], ["C", 0.3333, 0.8333, 0.0714], ["C", 0.1667, 1.0, 0.0714], ["C", 0.3333, 0.3333, 0.0714], ["C", 0.5, 0.6667, 0.0714], ["C", 0.5, 0.1667, 0.0714], ["C", 0.6667, 0.5, 0.0714], ["C", 0.8333, 0.8333, 0.0714], ["C", 0.6667, 1.0, 0.0714], ["C", 0.8333, 0.3333, 0.0714], ["C", 0.0, 0.6667, 0.0714], ["C", 0.0, 0.1667, 0.0714], ["Si", 0.1667, 0.5, 0.1144], ["Si", 0.3333, 0.8333, 0.1144], ["Si", 0.1667, 1.0, 0.1144], ["Si", 0.3333, 0.3333, 0.1144], ["Si", 0.5, 0.6667, 0.1144], ["Si", 0.5, 0.1667, 0.1144], ["Si", 0.6667, 0.5, 0.1144], ["Si", 0.8333, 0.8333, 0.1144], ["Si", 0.6667, 1.0, 0.1144], ["Si", 0.8333, 0.3333, 0.1144], ["Si", 0.0, 0.6667, 0.1144], ["Si", 0.0, 0.1667, 0.1144], ["C", 0.1667, 0.6667, 0.1287], ["C", 0.3333, 0.0, 0.1287], ["C", 0.1667, 0.1667, 0.1287], ["C", 0.3333, 0.5, 0.1287], ["C", 0.5, 0.8333, 0.1287], ["C", 0.5, 0.3333, 0.1287], ["C", 0.6667, 0.6667, 0.1287], ["C", 0.8333, 0.0, 0.1287], ["C", 0.6667, 0.1667, 0.1287], ["C", 0.8333, 0.5, 0.1287], ["C", 0.0, 0.8333, 0.1287], ["C", 0.0, 0.3333, 0.1287], ["Si", 0.1667, 0.6667, 0.1716], ["Si", 0.3333, 0.0, 0.1716], ["Si", 0.1667, 0.1667, 0.1716], ["Si", 0.3333, 0.5, 0.1716], ["Si", 0.5, 0.8333, 0.1716], ["Si", 0.5, 0.3333, 0.1716], ["Si", 0.6667, 0.6667, 0.1716], ["Si", 0.8333, 0.0, 0.1716], ["Si", 0.6667, 0.1667, 0.1716], ["Si", 0.8333, 0.5, 0.1716], ["Si", 0.0, 0.8333, 0.1716], ["Si", 0.0, 0.3333, 0.1716], ["C", 1.0, 0.5, 0.1858], ["C", 0.1667, 0.8333, 0.1858], ["C", 0.0, 0.0, 0.1858], ["C", 0.1667, 0.3333, 0.1858], ["C", 0.3333, 0.6667, 0.1858], ["C", 0.3333, 0.1667, 0.1858], ["C", 0.5, 0.5, 0.1858], ["C", 0.6667, 0.8333, 0.1858], ["C", 0.5, 1.0, 0.1858], ["C", 0.6667, 0.3333, 0.1858], ["C", 0.8333, 0.6667, 0.1858], ["C", 0.8333, 0.1667, 0.1858], ["Si", 1.0, 0.5, 0.2288], ["Si", 0.1667, 0.8333, 0.2288], ["Si", 0.0, 0.0, 0.2288], ["Si", 0.1667, 0.3333, 0.2288], ["Si", 0.3333, 0.6667, 0.2288], ["Si", 0.3333, 0.1667, 0.2288], ["Si", 0.5, 0.5, 0.2288], ["Si", 0.6667, 0.8333, 0.2288], ["Si", 0.5, 1.0, 0.2288], ["Si", 0.6667, 0.3333, 0.2288], ["Si", 0.8333, 0.6667, 0.2288], ["Si", 0.8333, 0.1667, 0.2288], ["C", 0.1667, 0.6667, 0.2431], ["C", 0.3333, 0.0, 0.2431], ["C", 0.1667, 0.1667, 0.2431], ["C", 0.3333, 0.5, 0.2431], ["C", 0.5, 0.8333, 0.2431], ["C", 0.5, 0.3333, 0.2431], ["C", 0.6667, 0.6667, 0.2431], ["C", 0.8333, 0.0, 0.2431], ["C", 0.6667, 0.1667, 0.2431], ["C", 0.8333, 0.5, 0.2431], ["C", 0.0, 0.8333, 0.2431], ["C", 0.0, 0.3333, 0.2431], ["H", 0.1667, 0.6667, 0.2674], ["H", 0.3333, 0.0, 0.2674], ["H", 0.1667, 0.1667, 0.2674], ["H", 0.3333, 0.5, 0.2674], ["H", 0.5, 0.8333, 0.2674], ["H", 0.5, 0.3333, 0.2674], ["H", 0.6667, 0.6667, 0.2674], ["H", 0.8333, 0.0, 0.2674], ["H", 0.6667, 0.1667, 0.2674], ["H", 0.8333, 0.5, 0.2674], ["H", 0.0, 0.8333, 0.2674], ["H", 0.0, 0.3333, 0.2674], ["O", 0.9512, 0.1498, 0.9078], ["O", 0.4612, 0.1565, 0.9142], ["O", 0.366, 0.0209, 0.7083], ["Zr", 0.7779, 0.0392, 0.7993], ["O", 0.1446, 0.7351, 0.7106], ["O", 0.4381, 0.7982, 0.8276], ["O", 0.5956, 0.1051, 0.866], ["Ta", 0.8487, 0.9804, 0.6888], ["O", 0.3552, 0.1817, 0.6591], ["O", 0.1379, 0.3279, 0.9615], ["O", 0.3258, 0.8475, 0.9195], ["O", 0.4837, 0.9809, 0.9619], ["O", 0.9424, 0.8751, 0.7072], ["Ta", 0.4569, 0.9844, 0.8364], ["O", 0.9462, 0.3024, 0.8577], ["O", 0.6152, 0.8452, 0.7793], ["O", 0.6882, 0.5366, 0.7953], ["O", 0.4898, 0.4917, 0.6593], ["O", 0.1642, 0.5806, 0.8493], ["O", 0.7852, 0.0337, 0.8448], ["O", 0.8403, 0.261, 0.8039], ["O", 0.8474, 0.1582, 0.9623], ["O", 0.8252, 0.1554, 0.659], ["O", 0.6985, 0.357, 0.7603], ["Ta", 0.2193, 0.6674, 0.8884], ["O", 0.428, 0.8132, 0.7227], ["O", 0.9921, 0.9905, 0.9645], ["O", 0.6675, 0.9667, 0.9104], ["O", 0.9706, 0.4664, 0.6614], ["O", 0.6584, 0.8423, 0.9619], ["O", 0.6594, 0.3328, 0.9633], ["O", 0.3786, 0.4913, 0.8328], ["Ta", 0.5422, 0.7352, 0.74], ["O", 0.482, 0.0033, 0.6608], ["O", 0.9351, 0.139, 0.7663], ["O", 0.4213, 0.5798, 0.7097], ["O", 0.5336, 0.3119, 0.8359], ["Ta", 0.4903, 0.67, 0.811], ["O", 0.6788, 0.2148, 0.7077], ["Zr", 0.5368, 0.3578, 0.9322], ["O", 0.9949, 0.0139, 0.6581], ["O", 0.2839, 0.8584, 0.8651], ["O", 0.8536, 0.5663, 0.7131], ["O", 0.1692, 0.8591, 0.9637], ["Ta", 0.0587, 0.3151, 0.7496], ["O", 0.978, 0.4065, 0.7258], ["O", 0.437, 0.3934, 0.8935], ["O", 0.884, 0.5009, 0.8226], ["Ta", 0.2999, 0.0075, 0.9339], ["O", 0.155, 0.8338, 0.6601], ["O", 0.6673, 0.7141, 0.8284], ["O", 0.4998, 0.4818, 0.9618], ["O", 0.9267, 0.7055, 0.7725], ["Ta", 0.326, 0.8356, 0.691], ["O", 0.9296, 0.1728, 0.7068], ["O", 0.8244, 0.2937, 0.9095], ["O", 0.8558, 0.8153, 0.9097], ["O", 0.1948, 0.349, 0.662], ["Ta", 0.3518, 0.4034, 0.6923], ["O", 0.7076, 0.8927, 0.7198], ["O", 0.11, 0.4238, 0.787], ["O", 0.0485, 0.676, 0.9022], ["O", 0.5834, 0.0797, 0.8033], ["O", 0.9813, 0.7961, 0.8428], ["Ta", 0.5, 0.1905, 0.6884], ["Ta", 0.7628, 0.5556, 0.7524], ["Zr", 0.6873, 0.3285, 0.8048], ["O", 0.3639, 0.6807, 0.9626], ["Ta", 0.8864, 0.6677, 0.9222], ["Ta", 0.3943, 0.344, 0.854], ["Zr", 0.8507, 0.9749, 0.9345], ["Ta", 0.9935, 0.3373, 0.9344], ["O", 0.6632, 0.3184, 0.6588], ["O", 0.2106, 0.3203, 0.7274], ["O", 0.1327, 0.4817, 0.9087], ["O", 0.4696, 0.3277, 0.7094], ["O", 0.3305, 0.7023, 0.661], ["O", 0.8852, 0.917, 0.799], ["O", 0.8523, 0.6678, 0.9638], ["O", 0.3387, 0.1664, 0.9631], ["O", 0.6515, 0.6333, 0.7394], ["Ta", 0.4867, 0.8256, 0.9341], ["Ta", 0.849, 0.7393, 0.8106], ["O", 0.4173, 0.597, 0.7721], ["O", 0.3173, 0.0283, 0.8243], ["Ta", 0.9813, 0.7367, 0.6916], ["O", 0.9816, 0.4716, 0.962], ["O", 0.7244, 0.5073, 0.9097], ["Zr", 0.1643, 0.9612, 0.8585], ["O", 0.1655, 0.9854, 0.9047], ["O", 0.2174, 0.1743, 0.8538], ["Ta", 0.7831, 0.139, 0.8808], ["O", 0.6982, 0.8602, 0.66], ["Ta", 0.0091, 0.4276, 0.8251], ["O", 0.4112, 0.698, 0.8997], ["O", 0.8546, 0.6754, 0.658], ["Ta", 0.8632, 0.3067, 0.6906]]}, "definitions": "The barrier for holes is the channel's valence edge less the insulator's, and that for electrons is the insulator's conduction edge less the channel's. By our own rule, the glass's valence edge passes over one filled level for every 20 anions, which in oxides usually puts it 0.2 to 0.7 eV under the highest, and with nitrogen can put it further. Its conduction edge passes over up to as many empty levels that are spread over fewer than ten atoms.", "run_times": ["r²SCAN and HSE06 on the channel's crystal (8 atoms): 8 s on 16 vCPUs (Intel Xeon).", "melt, quench and vibrations of the glass with PET-MAD, 6 runs (102 atoms): 1,715 to 2,335 s each on 4 vCPUs (AMD EPYC).", "r²SCAN relaxation of the glass in the DFT code, 6 runs (102 atoms): 155 to 706 s each on 16 vCPUs (AMD EPYC, Intel Xeon).", "levels of the glass in the DFT code, once with HSE06 and twice with dielectric-dependent PBE0, 6 runs (102 atoms): 249 to 494 s each on 16 vCPUs (AMD EPYC, Intel Xeon).", "melt and quench of the insulator on the channel with PET-MAD, 10 runs (265 atoms): 671 to 2,036 s each on 16 vCPUs (AMD EPYC, Intel Xeon).", "r²SCAN relaxation of the stack in the DFT code, 10 runs (361 atoms): 168 to 348 s each on 16 vCPUs (AMD EPYC, Intel Xeon)."]}